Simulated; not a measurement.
{"formula": "La2CuO4", "space_group": "I4/mmm", "property": "Raman spectrum", "method": {"name": "harmonic modes at Γ, from force constants by displacements in r²SCAN", "program": "The DFT code, with our own scripts for the modes and their symmetries", "known_error": "In our tests on 11 magnets with a gap, ten of them with a U, half of 62 measured Raman lines were met within 1.2%, and nine in ten within 3.8%."}, "notes": ["The magnetic order has less symmetry than the atoms, and the modes are averaged over its domains, so any splitting that it causes is left out.", "Scattering by magnons is left out.", "The remaining notes are on the crystal's structure and ground state.", "r²SCAN can choose the wrong magnetic order, or give one to a crystal that really has none."], "caution": "The crystal's structure or ground state is in some doubt; see the notes after the results.", "structure": {"cell": {"a": 3.993, "c": 12.612}, "sites": [["La", "4e", 0, 0, 0.3517], ["Cu", "2a", 0, 0, 0], ["O", "4c", 0, 0.5, 0], ["O", "4d", 0, 0.5, 0.25]], "relaxed_in": "r²SCAN", "starting_structure": "a calculated one from the Materials Project"}, "values": {"lines_allowed_by_symmetry": 4, "strongest_line_cm-1": null, "strongest_line_percent_of_area": null, "strongest_line_efficiency_1e-9_per_cm_per_sr": null, "total_efficiency_1e-9_per_cm_per_sr": null, "lines": [{"frequency_cm-1": 125, "symmetry": "Eg", "kinetic_energy_and_motion": "La 100%"}, {"frequency_cm-1": 233, "symmetry": "A1g", "kinetic_energy_and_motion": "La 100%"}, {"frequency_cm-1": 293, "symmetry": "B1g", "kinetic_energy_and_motion": "O 100%"}, {"frequency_cm-1": 458, "symmetry": "Eg", "kinetic_energy_and_motion": "O 100%"}], "optical_modes_by_where_symmetry_allows_them": {"Raman": "A1g + B1g + 2Eg", "infrared": "3A2u + 4Eu", "neither Raman nor infrared": "B2u"}}, "ground_state": {"method": "r²SCAN", "program": "dft", "energy_above_hull_meV_per_atom": 0, "magnetic_order": "antiferromagnetic"}, "notes_on_the_results": {"notes": ["The lines' areas aren't calculated. The DFT code gives a magnet's only in a GGA, and in PBEsol without a U this one has no gap, or almost none.", "A separate calculation of its harmonic spectrum, by frozen waves, found no imaginary mode at its own wavevectors.", "The remaining notes are on the crystal's structure and ground state.", "Without a U, the gap in r²SCAN of a compound with moments on an open d shell can be several times too narrow."]}, "run_times": {"this_property": ["r²SCAN finite-difference Γ-point phonons with their ground state (14 atoms, 200 k-points, spin-polarised): 10 min on 16 vCPUs (AMD EPYC).", "PBEsol single point (14 atoms, 48 k-points, spin-polarised): 13 s on 4 vCPUs (AMD EPYC).", "Together these used 2.7 vCPU-hours."]}}